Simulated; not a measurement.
{"formula": "TiV2Cr", "space_group": "P4/mmm", "property": "plasma frequency and Fermi velocity", "method": {"name": "r²SCAN", "program": "The DFT code and BoltzTraP2 26.3.1", "known_error": "In our tests on 28 metals, its plasma frequencies missed the measured ones by 13% in the median and were mostly too high, most of all in the magnets Fe and FeSn, at 1.7 and 2.6 times the measured."}, "notes": ["BoltzTraP2 interpolated the bands from 312 irreducible k-points. The sums over the Fermi surface are at 300 K, without spin–orbit coupling. The plasma frequency is Drude's, unscreened. All electrons are taken to have one mean free path λ, which isn't calculated. Correlations that make electrons heavier are left out.", "These are the figures of the magnetic order that is given, and can change much with that order.", "The remaining notes are on the crystal's structure and ground state.", "r²SCAN puts the magnetic metals Cr, Fe and Co too low in energy beside many of their compounds, so one that has been made can seem unstable, most of all where that element is among its competing phases.", "r²SCAN can give a metal moments that are too large, or that the real one lacks, and can choose the wrong order."], "values": {"plasma_frequency_eV": 4.94, "rms_fermi_velocity_1e5_m_per_s": 3.36, "resistivity_times_mean_free_path_1e-16_ohm_m2": 7.51, "lowest_plasma_frequency_eV": 4.42, "highest_plasma_frequency_eV": 5.18, "resistivity_times_mean_free_path_along_best_axis_1e-16_ohm_m2": 6.72, "resistivity_times_mean_free_path_along_worst_axis_1e-16_ohm_m2": 9.83, "spin_polarisation_of_current_percent": 32}, "structure": {"cell": {"a": 3.021, "c": 6.238}, "sites": [["Ti", "1a", 0, 0, 0], ["V", "2h", 0.5, 0.5, 0.2733], ["Cr", "1b", 0, 0, 0.5]], "relaxed_in": "r²SCAN", "starting_structure": "a calculated one from the Alexandria database"}, "ground_state": {"method": "r²SCAN", "program": "dft", "energy_above_hull_meV_per_atom": 82, "magnetic_order": "ferrimagnetic"}, "notes_on_the_results": {"notes": ["The plasma frequency is 5.18 eV in the ab plane and 4.42 along c, with a root mean square of 4.94.", "The resistivity times λ is 6.72 × 10⁻¹⁶ Ω m² in the ab plane and 9.83 along c, with a harmonic mean of 7.51.", "The mean plasma frequency is 4.01 eV for the majority spin and 2.88 eV for the minority spin, which add in squares. In these sums the two spins have 0.71 and 0.47 states per eV and atom, with root-mean-square velocities of 3.52 and 3.11 × 10⁵ m/s. With one relaxation time, the current's spin polarisation is 32%, in favour of the majority spin."]}, "run_times": {"this_property": ["r²SCAN single point with band energies (4 atoms, 3,584 k-points, bands at 126 k-points, spin-polarised): 48 s on 4 vCPUs (Intel Xeon).", "r²SCAN single point with band energies, 2 runs (4 atoms, 3,584 k-points, spin-polarised): 11 s (bands at 312 k-points) and 22 s (bands at 320 k-points) on 16 vCPUs (Intel Xeon).", "BoltzTraP2, band interpolation and Boltzmann transport, 2 runs (4 atoms, 12 bands): 7 s (126 irreducible k-points) and 10 s (312 irreducible k-points) on 4 vCPUs (AMD EPYC).", "Together these used 13 vCPU-minutes."]}}